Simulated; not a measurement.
{"formula": "TaRh2Ir8", "space_group": "C2/m", "property": "relaxed structure and formation energy", "method": {"name": "r²SCAN", "program": "dft", "known_error": "On alloys and other crystals with few anions or none in our tests, it missed measured formation enthalpies by 0.05 eV per atom and volumes by 1.5% on average. Its competing phases and elements may have used any of our builds. Put on one zero, their energies agreed within 0.13 meV per atom in nine of ten, but about one magnetic run in fifty ended in another state."}, "notes": ["A learned potential took the relaxation's first steps, and DFT finished it. No distortion of lower symmetry was looked for, except any that an order of spins or orbitals brings, so the crystal may be unstable against one.", "The values with spin–orbit coupling rest on a further run, with no atom moved. All the others leave it out.", "The hull is built from a list of measured and predicted phases of these elements, in the same method. Most of those were relaxed by a learned potential and then loosely by DFT, which in a few left the potential's cell as it was.", "In our tests the cohesive energies of 22 transition metals missed by 0.4 eV per atom on average, and a compound carries its elements' errors in proportion.", "The states at the Fermi level are averaged over about 0.1 eV.", "A label such as Ir1 counts that element's sites, in the structure's order.", "The formation energy is relative to bcc Ta, fcc Rh and fcc Ir.", "Our list of phases has no other structure of this formula, so none was compared."], "values": {"formation_energy_eV_per_atom": -0.231, "energy_above_hull_meV_per_atom": 58, "cohesive_energy_eV_per_atom": 7.12, "band_gap_eV": 0.0, "states_at_fermi_level_per_eV_per_atom": 0.89, "unenhanced_sommerfeld_coefficient_mJ_per_K2_per_mol_of_atoms": 2.1, "density_g_per_cm3": 20.2, "volume_Å3_per_atom": 14.38, "magnetic_order": "none", "formation_energy_with_spin_orbit_eV_per_atom": -0.237, "band_gap_with_spin_orbit_eV": 0.0, "states_at_fermi_level_with_spin_orbit_per_eV_per_atom": 0.89, "dimensions_of_bonding": 3, "is_polar": false, "nearest_neighbours_Å": {"Ir–Ir": 2.7, "Rh–Ir": 2.7, "Ta–Ir": 2.71}, "neighbours": {"Ta": "12 Ir (2 at 2.71, 4 at 2.72 and 6 at 2.73 Å) [cuboctahedron]", "Rh": "10 Ir at 2.70 to 2.76 Å and 2 Rh at 2.75 Å [cuboctahedron]", "Ir1": "3 Rh (2 at 2.70 and 1 at 2.74 Å), 8 Ir at 2.70 to 2.78 Å and 1 Ta at 2.71 Å [cuboctahedron]", "Ir2": "8 Ir at 2.70 to 2.77 Å, 3 Rh (1 at 2.72 and 2 at 2.73 Å) and 1 Ta at 2.73 Å [cuboctahedron]", "Ir3": "7 Ir at 2.70 to 2.74 Å, 3 Rh (1 at 2.72 and 2 at 2.76 Å) and 2 Ta at 2.72 Å [cuboctahedron]", "Ir4": "1 Rh at 2.70 Å, 9 Ir at 2.71 to 2.75 Å and 2 Ta at 2.73 Å [cuboctahedron]"}, "shortest_distances_of_other_pairs_Å": {"Ta–Ta": 3.86, "Ta–Rh": 3.89}, "lowest_mixture_of_other_formulas": [{"formula": "RhIr2", "space_group": "Immm", "share_of_atoms": 0.5, "formation_energy_eV_per_atom": -0.027, "structure_is_from": "Alexandria"}, {"formula": "TaIr3", "space_group": "Pm-3m", "share_of_atoms": 0.364, "formation_energy_eV_per_atom": -0.751, "structure_is_from": "the Materials Project"}, {"formula": "RhIr8", "space_group": "I4/mmm", "share_of_atoms": 0.136, "formation_energy_eV_per_atom": -0.012, "structure_is_from": "Alexandria"}], "energy_above_that_mixture_meV_per_atom": 58}, "structure": {"cell": {"a": 13.91, "b": 3.861, "c": 6.108, "beta": 105.31}, "sites": [["Ta", "2a", 0, 0, 0], ["Rh", "4i", 0.2755, 0, 0.3647], ["Ir", "4i", 0.092, 0, 0.4509], ["Ir", "4i", 0.183, 0, 0.9129], ["Ir", "4i", 0.3645, 0, 0.8178], ["Ir", "4i", 0.4555, 0, 0.274]], "relaxed_in": "r²SCAN", "before_relaxation": {"source": "a calculated one from the Alexandria database", "space_group": "C2/m", "cell": {"a": 14.023, "b": 3.892, "c": 6.158, "beta": 105.23}, "sites": [["Ta", "2a", 0, 0, 0], ["Rh", "4i", 0.2755, 0, 0.3647], ["Ir", "4i", 0.0916, 0, 0.4507], ["Ir", "4i", 0.1828, 0, 0.9124], ["Ir", "4i", 0.3647, 0, 0.8184], ["Ir", "4i", 0.4555, 0, 0.2733]]}}, "notes_on_the_results": {"notes": ["No lower state came from starting with parallel or opposed spins."]}, "run_times": {"relaxation_and_ground_state": ["The learned potential PET-MAD, first guess at the structure, which DFT may not use (11 atoms): 13 s on 4 vCPUs (AMD EPYC).", "r²SCAN single point, 6 runs (11 atoms): from 19 s (240 k-points, light settings) to 39 s (288 k-points, light settings) on 4 vCPUs (Intel Xeon), summing to 2.6 min.", "r²SCAN single point, 17 runs: from 7 s (11 atoms, 225 k-points, spin-polarised, light settings) to 29 s (22 atoms, 144 k-points, spin-polarised, light settings) on 16 vCPUs, summing to 4.5 min.", "r²SCAN relaxation (11 atoms, 240 k-points, 6 steps): 10 s on 16 vCPUs (AMD EPYC).", "r²SCAN single point with band energies (11 atoms, 336 k-points, bands at 404 k-points): 11 s on 16 vCPUs (AMD EPYC).", "r²SCAN single point with density of states (11 atoms, 135 k-points, 1,080-point k-mesh for the density of states): 9 s on 16 vCPUs (Intel Xeon).", "r²SCAN+SOC single point with density of states (11 atoms, 135 k-points, 1,080-point k-mesh for the density of states): 39 s on 16 vCPUs (AMD EPYC).", "Together these used 1.7 vCPU-hours."]}}